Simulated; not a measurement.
{"formula": "Ba2HfIrO6", "space_group": "Fm-3m", "property": "optical response and colour of a metal", "method": {"name": "r²SCAN", "program": "dft", "known_error": "In our tests on 21 metals, its reflectance near 633 nm missed the measured one by 4 percentage points in the median, but by 19 to 28 in copper, TiN and AuAl₂, and in an earlier test by 38 in VN."}, "notes": ["The spectrum is that of independent particles, without local fields or spin–orbit coupling. The free electrons' damping isn't calculated, but taken as 0.1 eV. The transitions between bands are smeared by 0.1 eV, and their lifetimes, which would smooth peaks and dips, are left out.", "A reflectance is a flat surface's at normal incidence, and the colour is that of its mirror reflection in daylight. They and ε are means over polarisations. The film is free-standing and has that mean ε, and the sunlight is AM1.5G. The sphere is far smaller than the wavelength, and a value for a range is a mean over photon energy.", "These are the figures of the magnetic order that is given, and can change much with that order. The plasma energy and colour can be far off if the moments are false.", "The lowest plasmon is taken as the first energy at which ε₁ rises through zero with an ε₂ under 2, or under 5 if that zero is sharp. The strongest peak of energy loss can lie far higher.", "The remaining notes are on the crystal's structure and ground state.", "Without a U, r²SCAN can turn an insulating oxide or halide with moments into a metal.", "The magnetic orders were compared without spin–orbit coupling, which is strong on Ir, and can change which is lowest.", "r²SCAN can give a metal moments that are too large, or that the real one lacks, and can choose the wrong order."], "caution": "The crystal's structure or ground state is in some doubt; see the notes after the results.", "values": {"unscreened_plasma_energy_of_free_electrons_eV": 1.95, "lowest_plasmon_eV": 0.93, "interband_onset_eV": null, "width_of_clear_window_above_plasmon_eV": 1.67, "reflectance_percent": {"450 nm": 18, "550 nm": 16, "633 nm": 13, "650 nm": 13}, "permittivity_at_633_nm": {"ε1": 4.6, "ε2": 0.06}, "interband_ε2": {"0.5 eV": 0.93, "0.75 eV": 0.21, "1 eV": 0.07, "1.25 eV": 0.02, "1.5 eV": 0.0, "2 eV": 0.01, "3 eV": 1.6, "5 eV": 4.1}, "colour_CIELAB": {"L*": 46, "a*": -3, "b*": -5, "C*": 6}, "sunlight_absorbed_by_an_opaque_piece_percent": 81, "daylight_through_a_10_nm_film_percent": 92, "absorption_of_a_small_sphere_in_water_um2_per_um3": {"400 to 700 nm": 2.6, "700 to 1350 nm": 1.0}, "mean_interband_ε2_from_800_to_2500_nm": 0.15}, "structure": {"cell": {"a": 8.179}, "sites": [["Ba", "8c", 0.25, 0.25, 0.25], ["Hf", "4a", 0, 0, 0], ["Ir", "4b", 0.5, 0.5, 0.5], ["O", "24e", 0.2533, 0, 0]], "relaxed_in": "r²SCAN", "starting_structure": "a calculated one from the Alexandria database"}, "ground_state": {"method": "r²SCAN", "program": "dft", "energy_above_hull_meV_per_atom": 11, "magnetic_order": "ferromagnetic"}, "notes_on_the_results": {"notes": ["With the transitions between bands, the lowest plasmon lies at 0.93 eV, where the mean ε₁ rises through zero and ε₂, with the free electrons' part, is 0.55.", "Up to 8 eV, the mean ε₂ of the transitions between bands has local peaks of 1.8 at 2.9 eV, 4.9 at 5.2 eV and 8.7 at 7.3 eV. It is already over 1 at 0.3 eV, the lowest energy that is looked at, so no onset is given. But it falls under 1 higher up. Counting only energies below 5 eV, it stays there longest from 0.49 eV, and that stretch ends at 2.60 eV. It stays under 1 from the plasmon up to 2.60 eV, which is a clear window of 1.67 eV.", "Between 0.5 and 5 eV, a small sphere of it in water absorbs with its most prominent peak at 0.73 eV, where its cross-section for each volume is 64 μm² per μm³ and ε is −3.3 + 1.2i. The sphere's plasmon needs ε₁ near −3.5 and a small ε₂.", "The remaining notes are on the crystal's structure and ground state.", "The Ir ions lie on a symmetry axis and, by a rough count from the net moment, may have their d level partly filled. Uniform strains that split it led to no clearly lower state, but no run started from a Jahn–Teller distortion that alternates from ion to ion. So r²SCAN could have missed a gap that needs such a distortion, or an order of the orbitals or charges.", "Spin–orbit coupling takes the ground state's largest spin moment from 0.45 to 0.25 μB."]}, "run_times": {"this_property": ["r²SCAN single point with independent-particle optics (10 atoms, 1,024 k-points, 113 bands, k·p interpolation between the k-points, spin-polarised): 84 s on 4 vCPUs (AMD EPYC)."]}}